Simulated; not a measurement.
{"formula": "LaCuZn2", "space_group": "Cmcm", "property": "electric field gradients and quadrupole couplings", "method": {"name": "r²SCAN", "program": "dft", "known_error": "In our tests on 74 crystals, 83 quadrupole couplings of various elements lay typically 10% from the measured ones, and within 25% four times in five, though small ones can be far off."}, "notes": ["The gradients are for atoms at rest. Vzz is the tensor's principal value of largest size. A coupling is the size of eQVzz/h, for the isotope's tabulated quadrupole moment Q (Stone, IAEA, INDC(NDS)-0833, 2021)."], "caution": "Some of these results are doubtful; see the notes after them.", "structure": {"cell": {"a": 4.403, "b": 9.796, "c": 7.039}, "sites": [["La", "4c", 0, 0.0733, 0.25], ["Cu", "4c", 0, 0.784, 0.25], ["Zn", "8f", 0, 0.3573, 0.0608]], "relaxed_in": "r²SCAN", "starting_structure": "a calculated one from the Alexandria database"}, "values": {"sites": {"La": {"Vzz_1e21_V_per_m2": -9.08, "asymmetry": 0.53, "isotope": "139La", "quadrupole_coupling_size_MHz": 45.2, "highest_NQR_line_MHz": 9.41}, "Cu": {"Vzz_1e21_V_per_m2": 7.96, "asymmetry": 0.12, "Vzz_axis": "along b (towards a neighbouring La)", "isotope": "63Cu", "quadrupole_coupling_size_MHz": 42.4, "highest_NQR_line_MHz": 21.2}, "Zn": {"Vzz_1e21_V_per_m2": 2.35, "asymmetry": 0.93, "isotope": "67Zn", "quadrupole_coupling_size_MHz": 6.94, "highest_NQR_line_MHz": 1.86}}}, "ground_state": {"method": "r²SCAN", "program": "dft", "energy_above_hull_meV_per_atom": 21, "magnetic_order": "none"}, "notes_on_the_results": {"notes": ["By Löwdin's projections, Cu's d orbitals hold 9.74 electrons, and dxy + dx²−y² − (dxz + dyz)/2 − dz² is +0.03, with z along the axis of Vzz. These counts move charge from anions to cations, so they compare only between sites with like neighbours, and to about 0.03 electron. A positive imbalance makes Vzz more positive, but uneven p orbitals, which aren't counted, often outweigh it.", "At La and Zn, a coarser mesh of k-points may change the gradient by up to a quarter, or by 0.04 × 10²¹ V/m² where it is small.", "Where the asymmetry is near 1, Vzz's sign and axis say little."]}, "run_times": {"this_property": ["r²SCAN single point with electric field gradients, 2 runs (8 atoms): 15 s (1,344 k-points) and 25 s (2,700 k-points) on 16 vCPUs (AMD EPYC).", "r²SCAN single point (8 atoms, 600 k-points): 36 s on 4 vCPUs (AMD EPYC).", "Together these used 13 vCPU-minutes."]}}